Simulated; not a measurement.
{"formula": "Y5Ag2Ga2", "space_group": "Cmce", "property": "orbital make-up of the electronic states", "method": {"name": "r²SCAN, with Löwdin's projections of the states", "program": "our DFT code", "known_error": "In our tests on 61 crystals, our DFT code and VASP agreed within 0.05 eV on a centre and 1 point on a share nine times in ten, but another choice of orbitals often changes a share by 10 to 60% of itself, and typically moves a centre by 0.1 eV, or by 0.3 for an early metal's d and 0.7 for a metal's p."}, "notes": ["Our DFT code projects the states on free atoms' orbitals, made orthogonal by Löwdin's method, and our own script averages over energy, so counts and shares are approximate.", "A shell's centre is the mean energy of the middle 80% of its filled states, over all its element's atoms, and its marks are the means around their 10% and 90% points. Its count includes its share of the bonds, so a formally empty shell has one too.", "Energies are from the Fermi level, and states are counted down to −12 eV, or −17 for Y 4d, Ga 4s and Ga 4p. A shell may have gaps between its marks, so its centre is a mean and needn't be a level. Weight in a distant band can pull a mark far out, and the centre too.", "Densities of states are of both spins, and are converged to about 5%, except beside narrow peaks and in dips. Those at the Fermi level are averaged over about 0.1 eV, so beside a steep edge they take in its tail.", "The rest of the states lies in shells that aren't named, such as most elements' outer s, or in no orbital, as between the atoms. Most metals' empty p shells aren't projected on, so their neighbours' counts and shares take in part of that weight.", "The d shell of Y is wide enough to take in part of the neighbours' states, so its weight in the filled states and at the Fermi level can be too high."], "structure": {"cell": {"a": 15.901, "b": 7.585, "c": 7.594}, "sites": [["Y", "4a", 0, 0, 0], ["Y", "16g", 0.1349, 0.1808, 0.325], ["Ag", "8d", 0.212, 0, 0], ["Ga", "8f", 0, 0.1189, 0.6195]], "relaxed_in": "r²SCAN", "starting_structure": "a calculated one from the Alexandria database"}, "values": {"filled_shells": {"Y 4d": {"electrons_per_atom": 2.0, "centre_eV": -1.54, "lower_mark_eV": -5.0, "upper_mark_eV": -0.2}, "Ag 4d": {"electrons_per_atom": 9.7, "centre_eV": -5.15, "lower_mark_eV": -5.3, "upper_mark_eV": -4.9}, "Ga 4s": {"electrons_per_atom": 1.1, "centre_eV": -6.23, "lower_mark_eV": -7.6, "upper_mark_eV": -3.7}, "Ga 4p": {"electrons_per_atom": 2.6, "centre_eV": -1.61, "lower_mark_eV": -4.5, "upper_mark_eV": -0.4}}, "states_at_the_fermi_level_per_eV_per_atom": 0.74, "mean_states_per_eV_per_atom_in_ranges_from_the_fermi_level": {"−1.5 to 0 eV": 0.77, "−0.3 to 0 eV": 0.91, "0 to 0.3 eV": 0.69, "0 to 1.5 eV": 0.8}, "shares_at_the_fermi_level_percent": {"Y 4d": 70, "Ga 4p": 11, "Ag 4d": 1, "the rest": 18}, "states_at_the_fermi_level_per_eV_per_atom_of_its_element": {"Y 4d": 0.93, "Ag 4d": 0.049, "Ga 4s": 0.016, "Ga 4p": 0.36}}, "ground_state": {"method": "r²SCAN", "program": "our DFT code", "energy_above_hull_meV_per_atom": 52, "magnetic_order": "none"}, "notes_on_the_results": {"notes": ["Within 1.5 eV of the Fermi level the density of states, per eV and atom and averaged over about 0.1 eV, is highest (1.07) at +0.65 eV. Within 1.5 eV of the Fermi level it is lowest (0.39) at the lower end of that range."]}, "run_times": {"this_property": ["Our DFT code, r²SCAN single point with density of states (18 atoms, 5×5×5 k-mesh, 900-point k-mesh for the density of states): 96 s on 16 vCPUs (Intel Xeon)."]}}